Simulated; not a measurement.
{"formula": "Ca2ZrO4", "space_group": "Pbam", "property": "point defect", "of": {"defect": "Zr vacancy"}, "method": {"name": "r²SCAN supercell at one k-point, searched from several starting structures in PBEsol, corrected for its size, and set against HSE06's band edges", "program": "VASP 6.6.1, with our DFT code for the band edges and the permittivity, and pydefect 0.10.1 for the correction", "known_error": "This sort of defect wasn't checked systematically, but donors' levels deeper than 0.1 eV were 0.4 eV from measured ones on average, and anion vacancies' 0.6 eV; formation energies were 0.5 eV off for Schottky and Frenkel pairs, nearly all in halides, and a like calculation of neutral oxygen vacancies was 0.8 eV off."}, "notes": ["Charges from +2 to −4 were calculated, in a supercell of 84 atoms whose images lie 11.4 Å apart. There, at one mean-value k-point, away from Γ, VASP relaxed 61 defect structures with PBEsol, and then, with r²SCAN, the best at each charge that the defect held. A relaxation stops, often at its first step in the second functional, once it is predicted to gain under 4 meV more in the first or 8 meV in the second, and that gain is counted. One that runs out of steps may have up to 50 meV left. The size correction (after Kumagai and Oba) uses a static permittivity of 13 to 25 by axis.", "The remaining notes are on the crystal's structure and ground state.", "The gap in r²SCAN is typically 20 to 30% too narrow, by our tests."], "caution": "Some of these results are doubtful; see the notes after them.", "values": {"stable_charges": null, "transition_levels": null, "formation_energy_with_fermi_level_at_valence_band_top_eV": null, "formation_energy_with_fermi_level_in_mid_gap_eV": null}, "structure": {"cell": {"a": 5.716, "b": 9.854, "c": 3.289}, "sites": [["Ca", "4g", 0.0667, 0.3197, 0], ["Zr", "2b", 0, 0, 0.5], ["O", "4g", 0.2293, 0.0439, 0], ["O", "4h", 0.1389, 0.8055, 0.5]], "relaxed_in": "r²SCAN", "starting_structure": "a calculated one from the Open Quantum Materials Database"}, "ground_state": {"method": "r²SCAN", "program": "our DFT code", "energy_above_hull_meV_per_atom": 0, "magnetic_order": "none"}, "notes_on_the_results": {"notes": ["The band edges are HSE06's, by our DFT code, 5.5 eV apart. Aligned by the mean electrostatic potential, HSE06's valence-band top lies 0.74 eV below r²SCAN's, and its conduction-band bottom 0.37 eV above r²SCAN's, whose gap is 4.36 eV with the supercell's settings. Unless it is said below, a deep level stays put while those edges move, so its depth changes by that edge's shift.", "The defect's levels aren't settled, since at a charge of −3 a run didn't finish or didn't settle.", "The study goes on without counting those runs of the defect, so none of the numbers below is settled. As the Fermi level rises through the gap, the defect's charge goes from +2 to +1, then −2, then −3, then −4. (+2/+1) lies 0.34 eV above the valence-band top and 5.13 eV below the conduction-band bottom. (+1/−2) lies 1.37 eV above the valence-band top and 4.09 eV below the conduction-band bottom. It takes more than one electron at once, but there the charge 0 lies 0.02 eV higher and −1 lies 0.07 eV higher, so near that a negative U isn't shown. (−2/−3) isn't settled: it comes out 1.72 eV above the valence-band top and 3.74 eV below the conduction-band bottom, but would move towards the trapped hole's level by as much as that one is too deep. The crossing (−2/−4) doesn't depend on that, and lies 2.35 eV above the valence-band top. (−3/−4) lies 2.98 eV above the valence-band top and 2.48 eV below the conduction-band bottom: its hole traps itself on a single O (one with 4 Ca neighbours). That comes from the closed shell's own orbital, counted from the band edge, which avoids the self-interaction that spreads such a carrier. This level moves with that edge, so HSE06's shift is no part of its depth.", "At a charge of −4, its 6 nearest O (at first 2.07 to 2.15 Å away) move about 0.4 Å outwards. At a charge of −2, with two unpaired electrons and 79% of the atoms' spin on two O, its 6 nearest O (at first 2.07 to 2.15 Å away) move about 0.3 Å outwards. At a charge of +1, with one unpaired electron and 66% of the atoms' spin on two O, one O atom nearby moves 2.6 Å, into the empty site, and then has 2 O at 1.42 Å. At a charge of +2, one O atom nearby moves 2.4 Å, into the empty site, and then has 3 O at 1.45 to 1.50 Å. At a charge of −3 the defect has the trapped hole. 86% of its orbital is on one O. The O's 4 bonds to Ca, of 2.23 to 2.26 Å, lengthen by between 0.09 and 0.12 Å. Farther out, one Zr at 3.33 Å moves most, by 0.17 Å outwards.", "Formation energy, not settled: 3.09 eV with the Fermi level in mid-gap (5.11 eV at the valence-band top and −7.59 eV at the conduction-band bottom), under the conditions of growth that favour the defect most, with a chemical potential, counted from the element at 0 K, of −9.38 eV for Zr, in equilibrium with O₂ gas at 1000 K and 1 bar and solid CaO from the Materials Project. Under the conditions that favour it least, it costs 9.27 eV more. Where the energy is below zero, the defect would form until it had moved the Fermi level.", "At a charge of −3 the defect can capture an electron from the conduction-band bottom, which frees 2.48 eV. Its luminescence isn't settled, since its levels aren't, so these numbers are only for information. The atoms then move, by 2.5 amu^½ Å in mass-weighted distance, and give 0.94 eV to phonons, so the emission peaks at 1.54 eV. Of that relaxation, 0.28 eV is the correction for the cell's size, mostly for the ions' polarisation beyond it. The motion and its forces are only those within the cell. By the forces that set off that motion, the phonons' mean energy is 52 meV, and so the Huang–Rhys factor is 18. That makes the band 0.52 eV wide at half its height in the cold, and 0.60 eV at 300 K. The two states' parabolas cross 0.63 eV up, which is the classical barrier to capture without light. Any error in HSE06's gap passes into these energies.", "At a charge of 0 and −2 at least one starting structure didn't settle, or rearranged the whole cell, and is left out. At a charge of −2 or above, the vacancy's holes can bond the anions around it in many ways. So further starting structures brought those anions together, or moved one towards the empty site. The most promising new structures, if any, were also relaxed in r²SCAN, and count where it finds them clearly lower. A still lower one isn't ruled out.", "Each charge's spin was chosen at a k-point that splits degenerate levels, and in PBEsol unless another came close there, so a higher one may be the true one. At a charge of +2 it has in effect become O on Zr's site beside a vacancy of O. No barrier to that change was calculated, so a plain vacancy may persist, with other levels. Only the nearest neighbours are listed, so longer bonds may be left out.", "The remaining notes are on the crystal's structure and ground state.", "Learned potentials relaxed some other structures of this formula and put them higher, and DFT didn't calculate them, so one may still be lower."]}, "run_times": {"this_property": ["Our DFT code, r²SCAN single point (14 atoms, 60 k-points): 12 s on 4 vCPUs (Intel Xeon Platinum 8259CL).", "Our DFT code, HSE06 single point with band energies (14 atoms, 30 k-points, bands at 1 k-point): 30 s on 16 vCPUs (AMD EPYC).", "Our DFT code, r²SCAN single point with band energies (14 atoms, 135 k-points, bands at 4 k-points): 13 s on 4 vCPUs (Intel Xeon 6975P-C).", "Our DFT code, r²SCAN DFPT Γ-point phonons, permittivity and Born charges with their ground state (14 atoms, 60 k-points, further k-points of its own for the field's response): 68 s on 4 vCPUs (Intel Xeon 6975P-C).", "pydefect, finite-size charge corrections, 57 runs: 2 to 5 s each on 4 vCPUs, summing to 2.3 min.", "Its runs, timed or not, include those on the perfect crystal, and any on an element, but not those behind its hull of competing phases."]}}